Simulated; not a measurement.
{"formula": "Hf2Pd2GaBi", "space_group": "I-42d", "property": "dielectric response", "method": {"name": "r²SCAN perturbation theory, at 0 K", "program": "dft", "known_error": "In our tests of r²SCAN on salts of Pb or Bi, without spin–orbit coupling, the static permittivity was typically 17% from the measured one and up to 68% (12 crystals), and the electronic permittivity was typically 26% too low where it was over 10 (6 crystals)."}, "notes": ["The indices and the reflectance, at normal incidence, hold well below the gap and above the vibrations, and the polarisability is by Clausius and Mossotti's relation. A single permittivity is a mean over directions, and the single index and the reflectance follow from the mean electronic permittivity. The principal indices are listed lowest first, and the birefringence is their spread.", "Tensors have x along a and y in the plane of a and b, and a Born tensor is that of the atom at its site's listed position, with a row for each direction of the field.", "The listed frequencies are harmonic, at Γ and transverse, with each degenerate set given once. Stability away from Γ wasn't calculated.", "The static permittivity is for a cell that keeps its shape, so it leaves out any part from a piezoelectric strain.", "The remaining notes are on the crystal's structure and ground state.", "Without spin–orbit coupling, the gap in r²SCAN of a compound of Pb, Bi or Po can be far wider than the real one, as it is in PbTe and Bi₂Te₃."], "caution": "Some of these results are doubtful; see the notes after them.", "structure": {"cell": {"a": 6.305, "c": 12.529}, "sites": [["Hf", "8c", 0, 0, 0.2428], ["Pd", "8d", 0.2382, 0.25, 0.125], ["Ga", "4a", 0, 0, 0], ["Bi", "4b", 0, 0, 0.5]], "relaxed_in": "r²SCAN", "starting_structure": "a calculated one from the Open Quantum Materials Database"}, "values": {"static_permittivity": 24.0, "electronic_permittivity": 19.7, "ionic_permittivity": 4.24, "refractive_index": 4.44, "principal_refractive_indices": [4.435, 4.435, 4.458], "birefringence": 0.023, "reflectance_below_the_gap": 0.4, "electronic_polarisability_Å3_per_formula_unit": 25.6, "static_permittivity_tensor": [[23.7, 0, 0], [0, 23.7, 0], [0, 0, 24.5]], "electronic_permittivity_tensor": [[19.7, 0, 0], [0, 19.7, 0], [0, 0, 19.9]], "born_charges_e": [{"site": "Hf", "mean": 2.72, "tensor": [[3.0, 0.41, 0], [0.35, 2.42, 0], [0, 0, 2.73]]}, {"site": "Pd", "mean": -3.37, "tensor": [[-3.35, 0, 0], [0, -3.35, -0.38], [0, -0.75, -3.41]]}, {"site": "Ga", "mean": 0.79, "tensor": [[0.84, 0.14, 0], [-0.14, 0.84, 0], [0, 0, 0.69]]}, {"site": "Bi", "mean": 0.52, "tensor": [[0.44, -0.16, 0], [0.16, 0.44, 0], [0, 0, 0.68]]}], "infrared_active_frequencies_cm-1": [80, 93, 104, 105, 110, 120, 144, 148, 162, 176, 181, 189, 198, 200], "permittivity_that_each_adds": [0.12, 0.01, 0.08, 0.0, 0.05, 0.18, 0.71, 0.27, 0.12, 0.43, 0.5, 1.21, 0.27, 0.29], "other_optical_frequencies_cm-1": [80, 116, 117, 126, 152, 166, 167, 185, 195], "highest_polar_longitudinal_frequency_cm-1": 206}, "ground_state": {"method": "r²SCAN", "program": "dft", "energy_above_hull_meV_per_atom": 11, "magnetic_order": "none"}, "notes_on_the_results": {"notes": ["The k-mesh may be coarse for the vibrations. It wasn't refined further, since a small error in their forces would change the static permittivity by under 4%.", "The least direct gap is only 0.42 eV in r²SCAN, whose gaps are usually too narrow, and spin–orbit coupling is left out, so the electronic permittivity and the figures that follow from it may be far off.", "Of the 4.24 that the ions add to the mean permittivity, 1.21 comes from the vibration at 189 cm⁻¹ (kinetic energy 54% Pd, 22% Ga and 22% Hf), 0.71 from that at 144 cm⁻¹ (42% Hf, 34% Pd, 13% Ga and 11% Bi) and 0.50 from that at 181 cm⁻¹ (65% Ga and 35% Pd). The lowest vibration that adds 0.1 or more is at 80 cm⁻¹ (50% Bi, 38% Hf and 10% Pd), and adds 0.12. The polar vibrations' mean frequency, weighted by what each adds and taken over inverse squares, is 157 cm⁻¹.", "The lowest optical vibration's kinetic energy is 50% Bi, 38% Hf and 10% Pd, and the highest one's 63% Pd, 21% Hf and 16% Bi."]}, "run_times": {"this_property": ["r²SCAN DFPT Γ-point phonons, permittivity and Born charges with their ground state (12 atoms, 147 k-points, further k-points of its own for the field's response): 94 s on 16 vCPUs (AMD EPYC)."]}}